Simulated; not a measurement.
{"formula": "EuIn2As2", "space_group": "P6_3/mmc", "property": "electric field gradients and quadrupole couplings", "method": {"name": "r²SCAN+rVV10", "program": "dft", "known_error": "In our tests on 74 crystals, none a known magnet or with a U, 83 quadrupole couplings lay typically 10% from the measured ones, but small ones can be far off, and in four salts with nearly degenerate d orbitals Fe's Mössbauer splittings were mostly 1.6 to 3 times too large."}, "notes": ["The gradients are for atoms at rest. Vzz is the tensor's principal value of largest size. A coupling is the size of eQVzz/h, for the isotope's tabulated quadrupole moment Q (Stone, IAEA, INDC(NDS)-0833, 2021).", "Spin–orbit coupling is left out, which can move the gradients at and beside Eu and In. In our tests it moved some heavy elements' by next to nothing, and Bi's in Bi₂Se₃ by over half.", "We haven't compared a gradient at Eu with measurement, so the known error doesn't cover it.", "The gradients are those of the magnetic state, whose order, uneven filling of the orbitals or slight distortion can give a site a gradient or an asymmetry that the structure's symmetry forbids. Where it makes a site's atoms differ, the largest is given. An NQR line leaves out the hyperfine field of that order, which would split it.", "The remaining notes are on the crystal's structure and ground state.", "r²SCAN can make the volume of a compound of divalent Eu 5% too small."], "caution": "Some of these results are doubtful; see the notes after them.", "structure": {"cell": {"a": 4.216, "c": 17.769}, "sites": [["Eu", "2a", 0, 0, 0], ["In", "4f", "1/3", "2/3", 0.1718], ["As", "4f", "1/3", "2/3", 0.6053]], "relaxed_in": "r²SCAN+rVV10", "starting_structure": "a measured one from the Crystallography Open Database"}, "values": {"sites": {"Eu": {"Vzz_1e21_V_per_m2": 2.89, "asymmetry": 0.0, "isotope": "151Eu", "quadrupole_coupling_size_MHz": 63.0, "highest_NQR_line_MHz": 18.9}, "In": {"Vzz_1e21_V_per_m2": -10.1, "asymmetry": 0.0, "isotope": "115In", "quadrupole_coupling_size_MHz": 189, "highest_NQR_line_MHz": 31.5}, "As": {"Vzz_1e21_V_per_m2": -6.54, "asymmetry": 0.0, "Vzz_axis": "along c", "isotope": "75As", "quadrupole_coupling_size_MHz": 49.2, "highest_NQR_line_MHz": 24.6}}}, "ground_state": {"method": "r²SCAN+rVV10", "program": "dft", "energy_above_hull_meV_per_atom": 0, "magnetic_order": "ferromagnetic", "kind_of_order_is_decided_in_this_method": false}, "notes_on_the_results": {"notes": ["By Löwdin's projections, As's p orbital along the axis of Vzz holds 1.35 electrons, and the two across it 1.23 each on average. These counts move charge from anions to cations, so they compare only between sites with like neighbours, and to about 0.03 electron. In our tests an imbalance of under 0.2 electron followed the gradient poorly.", "At Eu and In, a coarser mesh of k-points may change the gradient by up to a quarter, or by 0.04 × 10²¹ V/m² where it is small.", "The remaining notes are on the crystal's structure and ground state.", "The magnetic order is undecided, since the lowest states are too close to rank with confidence.", "r²SCAN puts europium's filled 4f states too high, which often closes a gap, and then makes its magnetic order unreliable. In that functional the crystal's electrons nearly fill whole bands, so the real one may well be a semiconductor.", "r²SCAN+rVV10 can choose the wrong magnetic order in a metal."]}, "run_times": {"this_property": ["r²SCAN+rVV10 single point with electric field gradients, 2 runs (10 atoms, spin-polarised): 55 s (900 k-points) and 3.1 min (1,805 k-points) on 16 vCPUs.", "r²SCAN+rVV10 single point (10 atoms, 576 k-points, spin-polarised): 40 s on 16 vCPUs (AMD EPYC).", "Together these used 76 vCPU-minutes."]}}